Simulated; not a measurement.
{"formula": "Ba2MnPt3Sn4", "space_group": "P-4m2", "property": "relaxed structure and formation energy", "method": {"name": "r²SCAN", "program": "our DFT code", "known_error": "On magnetic metals in our tests, it missed measured formation enthalpies by 0.08 eV per atom and volumes by 2% on average. Its competing phases and elements may have used any of our builds. Put on one zero, their energies agreed within 0.13 meV per atom in nine of ten, but about one magnetic run in fifty ended in another state."}, "notes": ["A learned potential took the relaxation's first steps, and DFT finished it. No distortion of lower symmetry was looked for, except any that an order of spins or orbitals brings, so the crystal may be unstable against one.", "The values with spin–orbit coupling rest on a further run, with no atom moved and the spins started along c. All the others leave it out. In our tests on six compounds, our DFT code and VASP differed by 0.01 eV per atom on average in the coupling's effect on the formation energy.", "The hull is built from a list of measured and predicted phases of these elements, in the same method. Most of those were relaxed by a learned potential and then loosely by DFT, which in a few left the potential's cell as it was.", "In our tests the cohesive energies of 22 transition metals missed by 0.4 eV per atom on average, and a compound carries its elements' errors in proportion.", "The states at the Fermi level are averaged over about 0.1 eV.", "A label such as Pt1 counts that element's sites, in the structure's order.", "Our list of phases has no other structure of this formula, so none was compared.", "r²SCAN puts grey tin, the reference for Sn, about 0.1 eV per atom too far below white tin, the metal (against the real difference in Mehl et al., arXiv:2010.07168). So a metal's formation energy can be about 0.1 eV too high for each Sn atom, as our fit to measured intermetallics also finds, with a wide scatter. That changes its energy above the hull only where elemental Sn is a competing phase.", "r²SCAN can give a metal moments that are too large, or that the real one lacks, and can choose the wrong order."], "caution": "Some of these results are doubtful; see the notes after them.", "values": {"formation_energy_eV_per_atom": -0.75, "energy_above_hull_meV_per_atom": 58, "cohesive_energy_eV_per_atom": 4.49, "band_gap_eV": 0.0, "states_at_fermi_level_per_eV_per_atom": 0.45, "unenhanced_sommerfeld_coefficient_mJ_per_K2_per_mol_of_atoms": 1.07, "density_g_per_cm3": 9.38, "volume_Å3_per_atom": 24.6, "magnetic_order": "ferromagnetic", "kind_of_order_is_decided_in_this_method": false, "net_moment_μB_per_formula_unit": 3.88, "formation_energy_with_spin_orbit_eV_per_atom": -0.73, "band_gap_with_spin_orbit_eV": 0.0, "states_at_fermi_level_with_spin_orbit_per_eV_per_atom": 0.48, "dimensions_of_bonding": 3, "is_polar": false, "nearest_neighbours_Å": {"Pt–Sn": 2.72, "Mn–Sn": 2.76, "Ba–Sn": 3.59}, "neighbours": {"Ba": "8 Sn (4 at 3.59 and 4 at 3.64 Å), 2 Mn at 3.62 Å and 6 Pt (2 at 3.62 and 4 at 3.63 Å) [1 more Sn at 4.16 Å]", "Mn": "4 Sn at 2.76 Å, 4 Pt at 3.34 Å and 4 Ba at 3.62 Å", "Pt1": "4 Sn at 2.76 Å, 4 Mn at 3.34 Å and 4 Ba at 3.62 Å", "Pt2": "5 Sn (4 at 2.72 and 1 at 2.75 Å) and 4 Ba at 3.63 Å", "Sn1 and Sn2": "4 Pt at 2.72 Å, 4 Sn at 3.34 Å and 4 Ba at 3.64 Å", "Sn3": "3 Pt (1 at 2.75 and 2 at 2.76 Å), 2 Mn at 2.76 Å and 4 Ba at 3.59 Å [1 more Ba at 4.16 Å]"}, "lowest_mixture_of_other_formulas": [{"formula": "BaPtSn3", "space_group": "I4mm", "share_of_atoms": 0.5, "formation_energy_eV_per_atom": -0.734, "structure_is_from": "the Materials Project"}, {"formula": "BaPtSn", "space_group": "P2_13", "share_of_atoms": 0.3, "formation_energy_eV_per_atom": -0.963, "structure_is_by_analogy": true}, {"formula": "MnPt", "space_group": "P4/mmm", "share_of_atoms": 0.2, "formation_energy_eV_per_atom": -0.76, "structure_is_from": "the Materials Project"}], "energy_above_that_mixture_meV_per_atom": 58}, "structure": {"cell": {"a": 4.726, "c": 11.013}, "sites": [["Ba", "2g", 0, 0.5, 0.2487], ["Mn", "1a", 0, 0, 0], ["Pt", "1b", 0.5, 0.5, 0], ["Pt", "2g", 0, 0.5, 0.6215], ["Sn", "1c", 0.5, 0.5, 0.5], ["Sn", "1d", 0, 0, 0.5], ["Sn", "2g", 0, 0.5, 0.8713]], "relaxed_in": "r²SCAN", "before_relaxation": {"source": "a calculated one from the Alexandria database", "space_group": "P-4m2", "cell": {"a": 4.744, "c": 11.088}, "sites": [["Ba", "2g", 0, 0.5, 0.2473], ["Mn", "1a", 0, 0, 0], ["Pt", "1b", 0.5, 0.5, 0], ["Pt", "2g", 0, 0.5, 0.6247], ["Sn", "1c", 0.5, 0.5, 0.5], ["Sn", "1d", 0, 0, 0.5], ["Sn", "2g", 0, 0.5, 0.8745]]}}, "notes_on_the_results": {"notes": ["Another state ties with parallel spins, which are shown by convention.", "The formation energy is relative to bcc Ba, antiferromagnetic δ-Mn (lower in r²SCAN than its usual form), fcc Pt and grey Sn.", "The magnetic order is undecided, since the lowest states are too close to rank with confidence."]}, "run_times": {"relaxation_and_ground_state": ["The learned potential PET-OMat, first guess at the structure, which DFT may not use (10 atoms): 7 s on 4 vCPUs (Intel Xeon).", "Our DFT code, r²SCAN single point, 6 runs (10 atoms, spin-polarised): from 20 s (75 k-points) to 35 s (256 k-points, light settings) on 4 vCPUs (AMD EPYC), summing to 3.0 min.", "Our DFT code, r²SCAN single point, 11 runs (spin-polarised): from 18 s (20 atoms, 100 k-points, light settings) to 1.7 min (40 atoms, 128 k-points) on 16 vCPUs (AMD EPYC), summing to 6.9 min.", "Our DFT code, r²SCAN relaxation (10 atoms, 192 k-points, spin-polarised, 5 steps): 19 s on 16 vCPUs (AMD EPYC).", "Our DFT code, r²SCAN single point with band energies (10 atoms, 512 k-points, bands at 101 k-points, spin-polarised): 44 s on 16 vCPUs (AMD EPYC).", "Our DFT code, r²SCAN single point with density of states (10 atoms, 72 k-points, 576-point k-mesh for the density of states, spin-polarised): 18 s on 16 vCPUs (AMD EPYC).", "Our DFT code, r²SCAN+SOC single point with density of states (10 atoms, 72 k-points, 576-point k-mesh for the density of states): 37 s on 16 vCPUs (AMD EPYC).", "Together these used 2.6 vCPU-hours."]}}